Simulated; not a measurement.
{"formula": "MnCu2Zn6", "space_group": "C2/m", "property": "altermagnetism and spin splitting", "method": {"name": "r²SCAN", "program": "dft", "known_error": "Its classing of a given order agreed with a second analysis for all 137 antiferromagnets in our tests, so it is as sure as the calculated order and structure."}, "notes": ["The remaining notes are on the crystal's structure and ground state.", "r²SCAN can give a metal moments that are too large, or that the real one lacks, and can choose the wrong order."], "caution": "The crystal's structure or ground state is in some doubt; see the notes after the results.", "structure": {"cell": {"a": 11.185, "b": 3.79, "c": 5.973, "beta": 108.3}, "sites": [["Mn", "2a", 0, 0, 0], ["Cu", "4i", 0.4425, 0, 0.6663], ["Zn", "4i", 0.1064, 0, 0.6583], ["Zn", "4i", 0.2201, 0, 0.3368], ["Zn", "4i", 0.3353, 0, 1.0039]], "relaxed_in": "r²SCAN", "starting_structure": "a calculated one from the Alexandria database"}, "values": {"is_altermagnet": false, "largest_spin_moment_within_a_sphere_μB": 3.7}, "ground_state": {"method": "r²SCAN", "program": "dft", "energy_above_hull_meV_per_atom": 64, "magnetic_order": "antiferromagnetic"}, "notes_on_the_results": {"notes": ["In the calculated order, spins are parallel out to 5.91 Å, and opposed in all of the Mn–Mn pairs at 5.97 Å and in all at 7.04 Å. The real crystal's pattern can be another.", "It isn't an altermagnet, since a translation takes one spin's atoms to the other's, which makes the two spins' bands the same at every k-point. None of the orders that were searched is one.", "The remaining notes are on the crystal's structure and ground state.", "The crystal's relaxation moved far from the starting structure."]}}